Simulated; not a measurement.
{"formula": "Mg2Pt3Ge", "space_group": "P6_3/mmc", "property": "electric field gradients and quadrupole couplings", "method": {"name": "r²SCAN", "program": "dft", "known_error": "These runs use's own PAW data, which differ from the ground state's."}, "notes": ["The gradients are for atoms at rest. Vzz is the tensor's principal value of largest size. A coupling is the size of eQVzz/h, for the isotope's tabulated quadrupole moment Q (Stone, IAEA, INDC(NDS)-0833, 2021).", "Spin–orbit coupling is left out, which can move the gradients at and beside Pt. In our tests it moved some heavy elements' by next to nothing, and Bi's in Bi₂Se₃ by over half.", "We haven't compared a gradient at Pt with measurement, so the known error doesn't cover it."], "caution": "Some of these results are doubtful; see the notes after them.", "structure": {"cell": {"a": 5.422, "c": 7.79}, "sites": [["Mg", "4f", "1/3", "2/3", 0.0643], ["Pt", "6h", 0.8287, 0.6574, 0.25], ["Ge", "2a", 0, 0, 0]], "relaxed_in": "r²SCAN", "starting_structure": "a calculated one from the Alexandria database"}, "values": {"sites": {"Mg": {"Vzz_1e21_V_per_m2": -1.22, "asymmetry": 0.0, "isotope": "25Mg", "quadrupole_coupling_size_MHz": 5.86, "highest_NQR_line_MHz": 1.76}, "Pt": {"Vzz_1e21_V_per_m2": -18.1, "asymmetry": 0.94, "Vzz_axis": "at right angles to c"}, "Ge": {"Vzz_1e21_V_per_m2": -8.67, "asymmetry": 0.0, "isotope": "73Ge", "quadrupole_coupling_size_MHz": 41.1, "highest_NQR_line_MHz": 6.85}}}, "ground_state": {"method": "r²SCAN", "program": "dft", "energy_above_hull_meV_per_atom": 36, "magnetic_order": "none"}, "notes_on_the_results": {"notes": ["By Löwdin's projections in the DFT code, Pt's d orbitals hold 9.14 electrons, and dxy + dx²−y² − (dxz + dyz)/2 − dz² is +0.15, with z along the axis of Vzz. These counts move charge from anions to cations, so they compare only between sites with like neighbours, and to about 0.03 electron. A positive imbalance makes Vzz more positive, but uneven p orbitals, which aren't counted, often outweigh it.", "The gradient at Pt is what is left of large parts that cancel.", "At Mg and Ge, a coarser mesh of k-points may change the gradient by up to a quarter, or by 0.04 × 10²¹ V/m² where it is small.", "Where the asymmetry is near 1, Vzz's sign and axis say little."]}, "run_times": {"this_property": ["r²SCAN single point with electric field gradients (12 atoms, 1,152 k-points): 57 s on 4 vCPUs (Intel Xeon).", "r²SCAN single point with electric field gradients on a coarser k-mesh as a check (12 atoms, 567 k-points): 38 s on 4 vCPUs (Intel Xeon).", "r²SCAN single point (12 atoms, 567 k-points): 23 s on 4 vCPUs (AMD EPYC).", "Together these used 7.9 vCPU-minutes."]}}